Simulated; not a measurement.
{"formula": "SrSnGeBr6", "space_group": "P4_2nm", "property": "relaxed structure and formation energy", "method": {"name": "r²SCAN+rVV10", "program": "dft"}, "notes": ["A learned potential took the relaxation's first steps, and DFT finished it. No distortion of lower symmetry was looked for, except any that an order of spins or orbitals brings, so the crystal may be unstable against one.", "The values with spin–orbit coupling rest on a further run, with no atom moved. All the others leave it out.", "The hull is built from a list of measured and predicted phases of these elements, in the same method. Most of those were relaxed by a learned potential and then loosely by DFT, which in a few left the potential's cell as it was.", "A label such as Br1 counts that element's sites, in the structure's order.", "Our list of phases has no other structure of this formula, so none was compared.", "The gap of a halide in r²SCAN+rVV10 is typically 25 to 35% too narrow, by our tests.", "With spin–orbit coupling a gap in r²SCAN+rVV10 is usually too narrow, so it needn't be nearer the real one than the gap without."], "values": {"formation_energy_eV_per_atom": -1.207, "energy_above_hull_meV_per_atom": 66, "cohesive_energy_eV_per_atom": 3.25, "band_gap_eV": 2.49, "gap_is_direct": false, "least_direct_gap_eV": 2.68, "density_g_per_cm3": 4.04, "volume_Å3_per_atom": 34.62, "magnetic_order": "none", "formation_energy_with_spin_orbit_eV_per_atom": -1.2, "band_gap_with_spin_orbit_eV": 2.38, "least_direct_gap_with_spin_orbit_eV": 2.57, "dimensions_of_bonding": 3, "is_polar": true, "nearest_neighbours_Å": {"Ge–Br": 2.77, "Sn–Br": 2.96, "Sr–Br": 3.0}, "neighbours": {"Sr": "6 Br (2 at 3.00 and 4 at 3.04 Å) [SrBr₆ octahedron, angles 78 to 98°]", "Sn": "6 Br at 2.96 Å [SnBr₆ octahedron, angles 78 to 97°]", "Ge": "6 Br (2 at 2.77, 2 at 2.81 and 2 at 2.82 Å) [GeBr₆ octahedron, angles 83 to 95°]", "Br1": "1 Ge at 2.82 Å, 1 Sn at 2.96 Å and 1 Sr at 3.00 Å", "Br2": "1 Ge at 2.77 Å, 1 Sn at 2.96 Å and 1 Sr at 3.04 Å", "Br3": "1 Ge at 2.81 Å, 1 Sn at 2.96 Å and 1 Sr at 3.04 Å"}, "lowest_mixture_of_other_formulas": [{"formula": "GeBr2", "space_group": "P2_1/c", "share_of_atoms": 0.333, "formation_energy_eV_per_atom": -0.563, "structure_is_from": "the Materials Project"}, {"formula": "SnBr2", "space_group": "Pnma", "share_of_atoms": 0.333, "formation_energy_eV_per_atom": -0.832, "structure_is_from": "the Materials Project"}, {"formula": "SrBr2", "space_group": "P4/n", "share_of_atoms": 0.333, "formation_energy_eV_per_atom": -2.424, "structure_is_from": "the Materials Project"}], "energy_above_that_mixture_meV_per_atom": 66}, "structure": {"cell": {"a": 6.886, "c": 13.143}, "sites": [["Sr", "2a", 0, 0, 0], ["Sn", "2a", 0, 0, 0.3325], ["Ge", "2a", 0, 0, 0.6681], ["Br", "4c", 0.1916, 0.1916, 0.5069], ["Br", "4c", 0.1966, 0.1966, 0.8204], ["Br", "4c", 0.2115, 0.2115, 0.1705]], "relaxed_in": "r²SCAN+rVV10", "before_relaxation": {"source": "a calculated one from the Alexandria database", "space_group": "P4_2nm", "cell": {"a": 6.992, "c": 13.358}, "sites": [["Sr", "2a", 0, 0, 0], ["Sn", "2a", 0, 0, 0.3319], ["Ge", "2a", 0, 0, 0.6682], ["Br", "4c", 0.1902, 0.1902, 0.5067], ["Br", "4c", 0.1951, 0.1951, 0.8207], ["Br", "4c", 0.2101, 0.2101, 0.1702]]}}, "notes_on_the_results": {"notes": ["Through its 6 Br, Sr shares edges with 1 Sn and 1 Ge, and corners with 4 Sn and 4 Ge. Through its 6 Br, Sn shares edges with 1 Sr and 1 Ge, and corners with 4 Sr and 4 Ge. Through its 6 Br, Ge shares edges with 1 Sr and 1 Sn, and corners with 4 Sr and 4 Sn.", "The formation energy is relative to fcc Sr (ferromagnetic in r²SCAN+rVV10, unlike the real metal; the moments lower that metal by about 8 meV per Sr atom), grey Sn, diamond Ge and solid Br₂.", "No moments survive from a start with parallel spins.", "The band gap is indirect, from Γ to X. The least direct gap lies at Γ."], "on_the_method": {"known_error": "On compounds with a large volume per atom in our tests, it missed measured formation enthalpies by 0.06 eV per atom and volumes by 1.7% on average. Its competing phases and elements may have used any of our builds. Put on one zero, their energies agreed within 0.13 meV per atom in nine of ten, but about one magnetic run in fifty ended in another state."}}, "run_times": {"relaxation_and_ground_state": ["The learned potential PET-MAD, first guess at the structure, which DFT may not use (18 atoms): 10 s on 4 vCPUs (AMD EPYC).", "r²SCAN+rVV10 single point, 3 runs (18 atoms): from 19 s (8 k-points) to 56 s (16 k-points, spin-polarised) on 4 vCPUs (Intel Xeon), summing to 2.1 min.", "r²SCAN+rVV10 relaxation (18 atoms, 16 k-points, 6 steps): 19 s on 16 vCPUs (Intel Xeon).", "r²SCAN+rVV10 single point with band energies, 4 runs (18 atoms, 16 k-points): from 8 s (bands at 14 k-points) to 21 s (bands at 30 k-points) on 16 vCPUs, summing to 59 s.", "r²SCAN+rVV10 single point with band energies (18 atoms, 16 k-points, bands at 9 k-points): 52 s on 4 vCPUs (Intel Xeon).", "r²SCAN+rVV10+SOC single point with band energies, 2 runs (18 atoms, 8 k-points): 25 s (bands at 10 k-points) and 35 s (with a search for the band edges over many further k-points) on 16 vCPUs (Intel Xeon).", "Together these used 50 vCPU-minutes."]}}